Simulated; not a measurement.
{"formula": "ScIn4Cl7", "space_group": "C2/m", "property": "refractive index and optical absorption", "method": {"name": "r²SCAN+rVV10 by independent particles, moved to HSE06's gap, without excitons, local fields, phonons or spin–orbit coupling", "program": "dft", "known_error": "In our tests on 54 crystals with direct gaps over 1.2 eV, it missed the refractive index measured below the gap by 3% on average, while Abbe numbers were about a quarter too high, and absorption near the edge was often only half the measured."}, "notes": ["The onsets share the error of HSE06's gap. In our tests on 31 oxides and halides of Zn, Cd, Ga, In, Ge, Sn or Sb, HSE06's gap was nearly always narrower than the measured one, by 0.55 eV on average.", "Coordinates of k are in the reciprocal axes of the conventional cell.", "The remaining notes are on the crystal's structure and ground state.", "The gap of a halide in r²SCAN+rVV10 is typically 25 to 35% too narrow, by our tests."], "values": {"refractive_index_at_long_wavelengths": 2.15, "electronic_permittivity": 4.6, "refractive_index_at_589_nm": 2.29, "refractive_index_at_589_nm_by_polarisation": {"at 34° from c": 2.21, "along b": 2.22, "at 49° from a": 2.42}, "birefringence_at_long_wavelengths": 0.141, "birefringence_at_589_nm": 0.211, "abbe_number": null, "onset_of_direct_absorption_at_1_per_μm_eV": 2.61, "onset_above_band_gap_eV": 0.11, "onset_of_direct_absorption_at_10_per_μm_eV": 3.69, "direct_absorption_at_589_nm_per_μm": 0, "efficiency_of_an_ideal_solar_cell_0.5_μm_thick_by_direct_absorption_percent": 10.4}, "structure": {"cell": {"a": 19.827, "b": 5.031, "c": 7.133, "beta": 105.82}, "sites": [["Sc", "2a", 0, 0, 0], ["In", "4i", 0.3075, 0, 0.7732], ["In", "4i", 0.4195, 0, 0.3696], ["Cl", "2b", 0, 0.5, 0], ["Cl", "4i", 0.0761, 0, 0.3369], ["Cl", "4i", 0.1083, 0, 0.8878], ["Cl", "4i", 0.2769, 0, 0.3449]], "relaxed_in": "r²SCAN+rVV10", "starting_structure": "a calculated one from the Alexandria database"}, "ground_state": {"method": "r²SCAN+rVV10", "program": "dft", "energy_above_hull_meV_per_atom": 32, "magnetic_order": "none"}, "notes_on_the_results": {"notes": ["Every transition is moved up by 0.74 eV, which makes the least direct gap 2.51 eV, as in HSE06. That is also its band gap, to within 0.02 eV.", "The transition across r²SCAN+rVV10's least direct gap, at the zone-boundary point k = (1, 0, 0), is weak: its Kane energy 2|p|²/m is 0.24 eV, as a mean over polarisations. The first transition at that point whose mean Kane energy is 1 eV or more lies 0.87 eV higher.", "Some polarisation reaches 1 per μm at 2.52 eV, and at 2.94 eV all of them do, a spread of 0.42 eV. The first polarisation lies along b and the last at 10° from a, 90° apart.", "Up to 10 eV, the mean ε₂, smoothed by 0.1 eV, has 5 peaks, of which the lowest in energy and the most prominent are 1.2 at 3.0 eV, 3.9 at 4.1 eV, 6.7 at 5.6 eV and 7.5 at 6.5 eV.", "The mean index rises by 0.1786 from 656 to 486 nm, for an Abbe number of 7.2, which doesn't count, since the crystal absorbs at or near those wavelengths.", "Sunlight (AM1.5G) offers 6.2 mA/cm² above the band gap of 2.50 eV, of which a film 500 nm thick on a mirror, with no reflection at its front, absorbs 5.2. With only the radiative loss of a perfect absorber with that gap, a film's efficiency would be 10.4%."]}, "run_times": {"this_property": ["HSE06 single point with band energies (12 atoms, 36 k-points, bands at 4 k-points): 14 s on 16 vCPUs (AMD EPYC).", "r²SCAN+rVV10 single point with independent-particle optics (12 atoms, 48 k-points, 122 bands, k·p interpolation between the k-points): 43 s on 4 vCPUs (AMD EPYC).", "r²SCAN+rVV10 single point with independent-particle optics (12 atoms, 48 k-points, 1 k-point for the optics, 28 empty bands): 23 s on 4 vCPUs (AMD EPYC).", "Together these used 8.1 vCPU-minutes."]}}